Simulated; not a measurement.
{"formula": "Mn2PuSe4", "space_group": "Cmcm", "property": "plasma frequency and Fermi velocity", "method": {"name": "r²SCAN", "program": "The DFT code and BoltzTraP2 26.3.1", "known_error": "In our tests on 28 metals, its plasma frequencies missed the measured ones by 13% in the median and were mostly too high, most of all in the magnets Fe and FeSn, at 1.7 and 2.6 times the measured."}, "notes": ["BoltzTraP2 interpolated the bands from 2134 irreducible k-points. The sums over the Fermi surface are at 300 K, without spin–orbit coupling. The plasma frequency is Drude's, unscreened. All electrons are taken to have one mean free path λ, which isn't calculated. Correlations that make electrons heavier are left out.", "In reality an actinide's 5f bands are much changed by spin–orbit coupling and by correlation, which are left out, so these figures are only a rough guide wherever those bands reach the Fermi level.", "These are the figures of the magnetic order that is given, and can change much with that order.", "The remaining notes are on the crystal's structure and ground state.", "A partly filled 5f shell has several states in r²SCAN, and a calculation can end in one that is up to 0.1 eV per atom above the lowest, with another gap and another ranking of the magnetic orders.", "r²SCAN puts the filled 5f levels of plutonium too high and the empty ones too low, which can close a gap, and then makes its magnetic order unreliable.", "Without a U, r²SCAN can turn an insulating sulfide or selenide with moments into a metal, as r²SCAN did GaV₄S₈ in our tests, though most such metals had no gap in HSE06 either.", "r²SCAN can give a metal moments that are too large, or that the real one lacks, and can choose the wrong order."], "caution": "The crystal's structure or ground state is in some doubt; see the notes after the results.", "structure": {"cell": {"a": 3.889, "b": 12.619, "c": 12.789}, "sites": [["Mn", "8f", 0, 0.3676, 0.0653], ["Pu", "4c", 0, 0.1145, 0.25], ["Se", "4a", 0, 0, 0], ["Se", "4c", 0, 0.4456, 0.25], ["Se", "8f", 0, 0.2744, 0.6132]], "relaxed_in": "r²SCAN", "starting_structure": "a calculated one from the Alexandria database"}, "values": {"plasma_frequency_eV": 1.69, "rms_fermi_velocity_1e5_m_per_s": 2.29, "resistivity_times_mean_free_path_1e-16_ohm_m2": 42.1, "lowest_plasma_frequency_eV": 1.41, "highest_plasma_frequency_eV": 2.12, "resistivity_times_mean_free_path_along_best_axis_1e-16_ohm_m2": 28.8, "resistivity_times_mean_free_path_along_worst_axis_1e-16_ohm_m2": 59.0, "spin_polarisation_of_current_percent": 100}, "ground_state": {"method": "r²SCAN", "program": "dft", "energy_above_hull_meV_per_atom": 34, "magnetic_order": "ferromagnetic"}, "notes_on_the_results": {"notes": ["The plasma frequency is 2.12 eV along a, 1.45 along b and 1.41 along c, with a root mean square of 1.69.", "The resistivity times λ is 28.8 × 10⁻¹⁶ Ω m² along a, 51.4 along b and 59.0 along c, with a harmonic mean of 42.1.", "The mean plasma frequency is 1.69 eV for the majority spin and 0.00 eV for the minority spin, which add in squares. In these sums the two spins have 0.47 and 0.00 states per eV and atom. With one relaxation time, the current's spin polarisation is 100%, in favour of the majority spin.", "The remaining notes are on the crystal's structure and ground state.", "The ground state's moments on plutonium are the spins alone, without the orbital moments that spin–orbit coupling brings. The real moments on plutonium, and their order, may be quite different, or they may vanish."]}, "run_times": {"this_property": ["r²SCAN single point with band energies, 16 runs (14 atoms, 324 k-points, spin-polarised): from 2.3 min (bands at 54 k-points) to 5.6 min (bands at 356 k-points) on 16 vCPUs (Intel Xeon), summing to 62 min.", "BoltzTraP2, band interpolation and Boltzmann transport, 5 runs (14 atoms): from 4 s (13 bands, 54 irreducible k-points) to 36 s (14 bands, 2,134 irreducible k-points) on 4 vCPUs, summing to 54 s.", "Together these used 17 vCPU-hours."]}}